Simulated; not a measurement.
{"formula": "Mg4Ta2O9", "space_group": "P-3c1", "property": "relaxed structure and ground state", "method": {"name": "PBEsol", "program": "VASP 6.6.1", "in_general": "The crystal is relaxed with density functional theory in VASP, a plane-wave PAW code, using PBEsol, a GGA functional, with spin. DFT starts from a learned potential's guess (PET-MAD or PET-OMat) where that lies near the starting structure, and from the starting structure too where the guess goes far. A few collinear magnetic orders are tried wherever a moment survives, and the relaxation keeps the starting symmetry unless such an order lowers it. All this is at 0 K, for perfectly ordered crystals, without zero-point energy, spin–orbit coupling, a Hubbard U or long-range dispersion forces. VASP gives the energies, forces and stresses, and our own optimiser moves the atoms and the cell, with the stress corrected for the finite cutoff."}, "structure": {"cell": {"a": 5.164, "c": 14.022}, "sites": [["Mg", "4d", "1/3", "2/3", 0.0166], ["Mg", "4d", "1/3", "2/3", 0.3092], ["Ta", "4c", 0, 0, 0.1428], ["O", "6f", 0.2878, 0, 0.25], ["O", "12g", 0.0293, 0.347, 0.9153]], "relaxed_in": "PBEsol", "starting_structure": "a measured one from the Crystallography Open Database", "before_relaxation": {"space_group": "P-3c1", "cell": {"a": 5.165, "c": 14.046}, "sites": [["Mg", "4d", "1/3", "2/3", 0.0164], ["Mg", "4d", "1/3", "2/3", 0.3085], ["Ta", "4c", 0, 0, 0.1426], ["O", "6f", 0.29, 0, 0.25], ["O", "12g", 0.033, 0.351, 0.914]]}}, "values": {"volume_Å3_per_atom": 10.8, "density_g_per_cm3": 6.18, "formation_energy_eV_per_atom": -2.89, "band_gap_eV": 4.27, "least_direct_gap_eV": 4.28, "magnetic_order": "none"}, "measured": ["Measured at an unlisted temperature: a = 5.165 Å and c = 14.046 Å (Halle and Müller-Buschbaum, Zeitschrift für anorganische und allgemeine Chemie, 1988; COD 2002422). The relaxed volume is 0.2% smaller. In the measured cell, the relaxed fractional coordinates put every atom within 0.03 Å of its measured place."], "notes_on_the_results": {"notes": ["Relaxed Mg₄Ta₂O₉: space group P-3c1, 30 atoms in the primitive cell, 10.80 Å³ per atom, 6.18 g/cm³", "Neighbours: Mg1 has 6 O (3 at 2.07 and 3 at 2.15 Å) [MgO₆ octahedron, angles 81 to 100°]. Mg2 has 6 O (3 at 2.03 and 3 at 2.19 Å) [MgO₆ octahedron, angles 79 to 104°]. Ta has 6 O (3 at 1.90 and 3 at 2.11 Å) [TaO₆ octahedron, uneven bonds, angles 75 to 103°]. O1 has 2 Mg at 2.03 Å and 2 Ta at 2.11 Å. O2 has 1 Ta at 1.90 Å and 3 Mg (1 at 2.07, 1 at 2.15 and 1 at 2.19 Å). The shortest Mg–Mg distance is 2.91 Å, Ta–Ta 3.01 Å and Mg–Ta 3.06 Å.", "Formation energy: −2.890 eV per atom, from hcp Mg (space group P6_3/mmc), bcc Ta (space group Im-3m) and O₂ molecules.", "Magnetism: no moments survive from a start with parallel spins.", "Band gap (PBEsol): 4.27 eV, indirect, from K to Γ. The least direct gap is 4.28 eV, at Γ."]}, "run_times": {"this_calculation": ["VASP, PBEsol single point, 2 runs (30 atoms): 3.7 min (36 k-points, spin-polarised, light settings) and 7.3 min (72 k-points) on 32 vCPUs (AMD EPYC).", "The learned potential PET-OMat, finite-difference Hessian to precondition DFT's relaxation (30 atoms): 14 s on 4 vCPUs (AMD EPYC).", "VASP, PBEsol relaxation (30 atoms, 36 k-points, 3 steps): 6.2 min on 32 vCPUs (AMD EPYC).", "VASP, PBEsol single point with band energies (30 atoms, 36 k-points, bands at 65 k-points): 9.9 min on 32 vCPUs (AMD EPYC).", "Together these used 14 vCPU-hours."]}}